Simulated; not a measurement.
{"formula": "CdGeAs2", "space_group": "I-42d", "property": "the elastic constants, and the bulk, shear and Young's moduli", "method": {"name": "small strains, starting from the crystal as relaxed in r²SCAN+D3", "program": "our DFT code", "run_in": "r²SCAN+D3", "as_run": ["Our DFT code strained the relaxed crystal, in r²SCAN+D3."], "in_general": "The cell is strained slightly along each independent direction, its atoms are relaxed, and the elastic constants are read from the stresses, in the ground state's own method and magnetic order. The moduli are Hill's means for a dense polycrystal at 0 K. They say how a perfect crystal gives at first, and nothing of when it yields or breaks. Our DFT code, VASP or ABINIT gives the forces and stresses, and our own scripts fit the constants to them. Outside our DFT code they also relax the atoms, and they correct VASP's stress for its cutoff."}, "notes": ["Our DFT code strained the relaxed crystal, in r²SCAN+D3."], "values": {"bulk_modulus_in_GPa": 64, "shear_modulus_in_GPa": 31, "Young's_modulus_in_GPa": 81}, "structure": {"cell": {"a": 5.951, "c": 11.228}, "sites": [["Cd", "4a", 0, 0, 0], ["Ge", "4b", 0, 0, 0.5], ["As", "8d", 0.2785, 0.25, 0.125]], "relaxed_in": "r²SCAN+D3", "starting_structure": "a calculated one from the Materials Project"}, "notes_on_the_results": {"notes": ["Elastic constants in GPa (atoms relaxed under strains of about 1%, x along a and y in the plane of a and b): C₁₁ = 95.3, C₁₂ = 49.0, C₁₃ = 51.4, C₃₃ = 83.6, C₄₄ = 43.1, C₆₆ = 40.5.", "A polycrystal, by Hill's mean: bulk modulus 64.1 GPa, shear modulus 31.4 GPa, Young's modulus 80.9 GPa, Poisson's ratio 0.29."]}, "run_times": {"this_calculation": ["Our DFT code, r²SCAN+D3 relaxation in a fixed cell for the elastic constants, 4 runs (8 atoms, 12×12×12 k-mesh): from 87 s to 4.5 min (both of those: 4 steps) on 16 vCPUs (AMD EPYC), summing to 10 min."]}}